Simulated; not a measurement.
{"formula": "CaMgOS", "space_group": "Pca2_1", "property": "surface energy and band edges", "of": {"face": "(0 1 0)", "termination": "CaS, with MgO at 2.30 Å beneath it as cut"}, "method": {"name": "r²SCAN on a slab, with HSE06 for the band edges that are marked so", "program": "dft", "known_error": "In our tests on ten faces, ionisation energies were on average 0.4 eV off in HSE06 and 0.8 in r²SCAN, and up to 1.1 and 1.7 too low (MgO), and seven faces' affinities 0.3 and 0.4 eV off on average, and up to 0.9 and 1.2; the surface energy is untested."}, "notes": ["The cut breaks 12.2 Ca–S (2.88 Å) bonds per nm², for the two new faces together.", "The slab is bare and stoichiometric. A learned potential (PET-OMat) chose its cut and starting positions, from which r²SCAN relaxed it, with its middle held. A reconstruction may have been missed.", "The remaining notes are on the crystal's structure and ground state.", "The gap in r²SCAN is typically 20 to 30% too narrow, by our tests."], "structure": {"cell": {"a": 5.846, "b": 8.811, "c": 5.599}, "sites": [["Ca", "4a", 0.0004, 0.1668, 0], ["Mg", "4a", 0.1056, 0.5715, 0.0943], ["O", "4a", 0.0899, 0.5799, 0.4477], ["S", "4a", 0.0087, 0.1601, 0.4996]], "relaxed_in": "r²SCAN", "starting_structure": "a calculated one from the Open Quantum Materials Database", "slab": {"atoms": 48, "thickness_A": 26.4, "surface_cell": {"a": 5.6, "b": 5.85, "gamma": 90.0}}}, "values": {"surface_energy_J_per_m2": 0.45, "ionisation_energy_eV": 5.37, "electron_affinity_eV": 1.92, "ionisation_energy_hse06_eV": 5.74, "electron_affinity_hse06_eV": 1.62, "gap_at_face_eV": 3.45, "tensile_surface_stress_averaged_over_directions_N_per_m": 1.2, "outer_atoms_move_out_from_slab_middle_A": {"Ca": -0.06, "S": 0.05}}, "ground_state": {"method": "r²SCAN", "program": "dft", "energy_above_hull_meV_per_atom": 128, "magnetic_order": "none"}, "run_times": {"this_property": ["The learned potential PET-OMat, first guess at the structure, which DFT may not use (16 atoms): 9 s on 4 vCPUs (AMD EPYC).", "The learned potential PET-OMat, screening and relaxations of candidate slabs, 3 runs (at most 128 atoms): from 44 s (1 face) to 4.2 min (12 faces) on 16 vCPUs, summing to 6.3 min.", "r²SCAN relaxation in a fixed cell, 6 runs (cell with vacuum): from 16 s (48 atoms, 9 k-points, 2 steps) to 40 s (80 atoms, 6 k-points, 5 steps) on 16 vCPUs (Intel Xeon), summing to 2.5 min.", "r²SCAN single point, 7 runs: from 22 s (16 atoms, 56 k-points) to 70 s (48 atoms, 3 k-points, cell with vacuum) on 4 vCPUs (Intel Xeon), summing to 4.8 min.", "r²SCAN single point, 5 runs (cell with vacuum): from 15 s (32 atoms, 12 k-points) to 55 s (80 atoms, 8 k-points) on 16 vCPUs (Intel Xeon), summing to 3.1 min.", "r²SCAN single point with band energies, 3 runs (cell with vacuum): from 1.7 min (48 atoms, 12 k-points, bands at 29 k-points) to 4.8 min (80 atoms, 8 k-points, bands at 18 k-points) on 16 vCPUs (Intel Xeon), summing to 8.3 min.", "r²SCAN single point with band energies (16 atoms, 24 k-points, bands at 1 k-point): 8 s on 4 vCPUs (Intel Xeon).", "HSE06 single point, 4 runs: from 13 s (16 atoms, 24 k-points) to 3.1 min (48 atoms, 3 k-points, cell with vacuum) on 16 vCPUs, summing to 7.3 min.", "Together these used 7.7 vCPU-hours.", "These runs were for 3 cuts of its faces together."]}}